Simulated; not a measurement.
{"what": "The least recoil energy that knocks Br off a surface, as in sputtering and in the ion step of plasma atomic layer etching", "surface": "bare Ge(100), with buckled dimers (p(2×2)), then modified (added Br: 16 in the cell, or 12.5 per nm²)", "kick": "It's given to the Br atom, along the outward normal.", "series": "Other records change the material, its ending, the modifier, its coverage, the kicked atoms or the angle.", "method": "Born–Oppenheimer molecular dynamics in plane-wave PAW DFT, with r²SCAN in VASP, a cutoff of 400 eV and no dipole correction. It has a shifted 2×2 mesh, Gaussian smearing of 0.08 eV, whose free energy it follows, and the PAW files Br, Ge and H.", "search": "The kicked atoms are given one common velocity, and the rest start still, at 0 K. Velocity Verlet moves them on VASP's forces, with no thermostat and a time step that keeps each move under about 0.1 Å. As bonds stretch, the electrons are solved again from spin-polarised starts, and a lower state is taken. A trial near the threshold then goes back to about where that state became the lower. The energy that it still gains is added to the outward motion of the kicked atoms and their ligands. A trial ends once the leading atom has turned back, or has come clear, with whatever it carries, by 2.5 Å more than the covalent radii's sum and at least 4 Å, or by 0.8 Å less once it's over the whole slab and pulled by under 0.2 eV/Å. One that does neither in 1.6 ps or 700 steps, or that nears the slab's next image, counts as not leaving. One that is clear counts as leaving if it has energy to spare. That is its kinetic energy along the normal, less the binding that remains and the numerical drift of the total energy, of which a hot molecule, or one with atoms that weren't kicked, is charged only its rise's share. The binding comes from the slab and the fragment calculated apart, each neutral and as it stands. Kicks are tried until one that takes it off and one that doesn't lie within 6%. That assumes that a stronger kick never does less, which can fail where the atom runs into others or can take them with it. Where that seemed likely, a weaker kick was tried too.", "limits": "This is one site and one direction, and counts only the first flight. What leaves is taken to be neutral, and the electrons stay in their lowest state that was found. Their total spin is free to change, which a real flight may be too quick for, and would then cost more. There are no vibrations, which would spread the threshold, and no spin–orbit coupling, which would lower it for a heavy open-shell atom. It isn't the ion energy at which sputtering begins, since an ion passes on only part of its energy, and that has to be turned outwards.", "check_against_measurements": "Three thresholds in r²SCAN were checked against electron-beam damage. A threshold's largest part is the energy to free an atom, which was checked by 24 elements' cohesive energies, without zero-point or spin–orbit terms. In r²SCAN those are a mean of 0.36 eV (6%) off, and the differences between elements 0.51 eV (25%), of which 94% have the right sign. The three thresholds meet the marks that were set beforehand, but those differences miss theirs, of 20%, so a comparison between elemental solids is rough. Its bonds to other elements weren't checked.", "slab": "Br₁₆Ge₅₆H₁₆, over 128 Å². The slab was cut from the bulk crystal, with 7 atomic layers and an H-capped back. The lowest 2 layers and their H are held. Of the surface before its modification: The p(2×2) buckling stands in for the real face's closely related c(4×2). The modified layer is the lowest, in r²SCAN+rVV10 in our DFT code, of those that learned potentials proposed after 16,674 trial structures. A plasma leaves a layer that is less ordered, and often thicker. Its lattice is r²SCAN+rVV10's, from our DFT code. Its free atoms were relaxed in r²SCAN in VASP, to a largest force of 0.04 eV/Å.", "threshold_in_r²SCAN": {"eV": 4.49, "between_eV": [4.369, 4.609], "found": "as the middle of those two kicks, to within 2.7%", "the_Br_leaves_just_above_it_as": "Br", "ratio_to_the_frozen_removal_energy": 1.46}, "the_kicked_atoms": {"about": "In r²SCAN, before the kick. Bonds are judged by distance, up to 1.25 times the covalent radii's sum, but none is counted between a compound's cations, and only one for an H on a non-metal. Bader's charges scatter by about 0.1 e between like atoms, and divide a bond between the host's own atoms unreliably.", "kicked_mass_Da": 79.9, "depth_of_the_Br_under_the_highest_atom_Å": 0.0, "bonds_to_the_rest_Å": {"Br–Ge": [2.31]}, "Bader_charges_e": {"the_kicked_Br": -0.39, "mean_of_the_atoms_that_hold_it": {"Ge": 0.79}}, "the_slab's_gap_on_these_k_points_eV": 1.41}, "frozen_removal_energy": {"about": "The energy to take the kicked atoms far away with every atom frozen, theirs and the slab's, as single points on the r²SCAN structure. The slab and the free atoms are each neutral, and each the lowest that a few starting spins led to. The other methods start from r²SCAN's electronic states, and only rVV10 has long-range dispersion. Nothing relaxes, so it's more than a desorption energy.", "eV": {"r²SCAN": 3.08, "r²SCAN+rVV10": 3.23, "PBEsol": 3.24, "RPBE": 2.63, "HSE06": 2.98}, "the_methods": "agree that it costs energy", "spread_eV": 0.6, "spread_%_of_r²SCAN's": 19.6, "moments_in_r²SCAN_μB": {"free Br": 1, "the slab that is left": 1.0}}, "trials_in_r²SCAN": [{"kick_eV": 3.8, "outcome": "the Br turned back", "after_fs": 960, "steps_calculated": 182, "highest_rise_Å": 3.81, "gained_by_changes_of_spin_state_eV": 0.03, "drift_of_the_total_energy_%_of_the_kick": 8.5}, {"kick_eV": 4.369, "outcome": "the Br turned back", "after_fs": 524, "steps_calculated": 107, "highest_rise_Å": 4.01, "gained_by_changes_of_spin_state_eV": 0.03, "drift_of_the_total_energy_%_of_the_kick": 1.2}, {"kick_eV": 4.609, "outcome": "Br leaves", "after_fs": 191, "steps_calculated": 53, "highest_rise_Å": 3.67, "kinetic_energy_along_the_normal_eV": 0.6, "binding_that_remains_eV": 0.22, "spare_eV": 0.34, "gained_by_changes_of_spin_state_eV": 0.04, "drift_of_the_total_energy_%_of_the_kick": 1.0}], "the_slowest_flight_that_left": {"about": "In r²SCAN, after the kick of 4.609 eV. The rise, the kinetic energy and the pull are along the normal, for the centre of mass of the kicked atoms with any ligands that hung on them, less any that have broken away. Their moment is that within the PAW spheres, which hold only part of it.", "columns": ["fs", "rise_Å", "kinetic_energy_eV", "the_cell's_potential_energy_eV", "pull_back_eV_per_Å", "moment_μB"], "rows": [[16.28, 0.53, 4.03, 0.55, 1.71, 0.0], [34.5, 1.06, 3.05, 1.37, 1.84, 0.0], [55.54, 1.59, 2.15, 2.07, 1.59, 0.0], [75.92, 2.01, 1.53, 2.58, 1.32, 0.0], [104.59, 2.51, 1.03, 3.0, 0.73, 0.39], [143.08, 3.06, 0.74, 3.21, 0.37, 0.5], [178.9, 3.52, 0.62, 3.34, 0.17, 0.49]], "hardest_pull_eV_per_Å": 1.87, "at_a_rise_of_Å": 0.8, "as_Br_comes_clear": {"angle_from_the_normal_deg": 32, "kinetic_energy_of_its_sideways_motion_eV": 0.24, "kinetic_energy_of_the_slab_eV": 0.42, "largest_move_of_an_atom_of_the_slab_Å": 1.16}}, "least_energy_of_a_particle_that_could_give_the_kick": {"about": "By the kinematics of one elastic head-on collision, from the r²SCAN threshold. They hold only for one direct hit from behind the atom, as by an electron that has crossed a thin foil, and aren't thresholds for a plasma's ions.", "an_ion_eV": {"He": 24.7, "Ne": 6.97, "Ar": 5.05, "Kr": 4.49, "Xe": 4.77}, "an_electron_keV": 143.0}, "tests_of_the_method": {"The frozen removal energy in r²SCAN on a Γ-centred 3×3 mesh": {"eV": 3.08, "difference_eV": 0.0, "difference_%": 0.0}}, "structure": {"about": "In Å, with atoms counted from 0.", "cell": [[11.313, 0.0, 0.0], [0.0, 11.313, 0.0], [0.0, 0.0, 27.4]], "symbols": ["Ge", "Ge", "Ge", "Ge", "Ge", "Ge", "Ge", "Ge", "Ge", "Ge", "Ge", "Ge", "Ge", "Ge", "Ge", "Ge", "H", "H", "H", "H", "H", "H", "H", "H", "H", "H", "H", "H", "H", "H", "H", "H", "Ge", "Ge", "Ge", "Ge", "Ge", "Ge", "Ge", "Ge", "Ge", "Ge", "Ge", "Ge", "Ge", "Ge", "Ge", "Ge", "Ge", "Ge", "Ge", "Ge", "Ge", "Ge", "Ge", "Ge", "Ge", "Ge", "Ge", "Ge", "Ge", "Ge", "Ge", "Ge", "Ge", "Ge", "Ge", "Ge", "Ge", "Br", "Br", "Br", "Br", "Br", "Br", "Br", "Br", "Br", "Ge", "Ge", "Ge", "Br", "Br", "Br", "Br", "Br", "Br", "Br"], "positions": [[8.485, 5.657, 2.938], [0.0, 8.485, 2.938], [8.485, 0.0, 2.938], [0.0, 2.828, 2.938], [2.828, 5.657, 2.938], [5.657, 8.485, 2.938], [2.828, 0.0, 2.938], [5.657, 2.828, 2.938], [9.899, 4.243, 4.352], [1.414, 7.071, 4.352], [9.899, 9.899, 4.352], [1.414, 1.414, 4.352], [4.243, 4.243, 4.352], [7.071, 7.071, 4.352], [4.243, 9.899, 4.352], [7.071, 1.414, 4.352], [7.63, 4.815, 2.007], [9.34, 6.498, 2.007], [0.842, 9.34, 2.007], [10.472, 7.63, 2.007], [7.648, 10.459, 2.0], [9.322, 0.855, 2.0], [10.459, 1.992, 2.0], [0.855, 3.665, 2.0], [1.992, 4.802, 2.0], [3.665, 6.511, 2.0], [4.802, 7.648, 2.0], [6.511, 9.322, 2.0], [1.974, 10.472, 2.007], [3.683, 0.842, 2.007], [4.815, 1.974, 2.007], [6.498, 3.683, 2.007], [0.017, 5.65, 5.766], [2.858, 8.448, 5.78], [11.297, 0.006, 5.807], [2.787, 2.875, 5.693], [1.452, 4.226, 7.213], [4.229, 7.059, 7.314], [1.43, 9.863, 7.157], [4.194, 1.475, 7.026], [2.886, 5.542, 8.777], [5.743, 8.446, 8.696], [2.864, 0.038, 8.449], [5.638, 2.762, 8.504], [4.402, 4.08, 10.157], [7.227, 7.002, 10.045], [4.721, 10.434, 9.721], [6.522, 0.889, 9.793], [5.786, 5.635, 11.486], [3.046, 1.626, 13.906], [6.704, 5.737, 13.843], [-5.64, -0.006, 5.766], [-2.799, 2.791, 5.779], [5.64, -5.65, 5.807], [-2.87, -2.782, 5.693], [-4.205, -1.431, 7.213], [-1.427, 1.402, 7.313], [-4.227, 4.206, 7.157], [-1.463, -4.181, 7.026], [-2.771, -0.114, 8.776], [0.086, 2.79, 8.696], [-2.793, -5.619, 8.45], [-0.019, -2.895, 8.504], [-1.255, -1.577, 10.157], [1.571, 1.345, 10.045], [-0.936, 4.777, 9.721], [0.865, -4.768, 9.793], [2.969, 2.671, 11.593], [1.046, 0.081, 13.842], [6.417, 1.902, 11.909], [5.128, 6.627, 15.271], [1.306, 4.169, 12.319], [7.291, 3.716, 14.798], [-2.066, 4.718, 11.798], [4.816, 0.478, 14.85], [4.03, 7.133, 11.837], [2.72, 3.297, 15.471], [3.589, -0.937, 11.797], [8.625, 8.328, 11.593], [0.129, -0.021, 11.485], [-2.611, -4.029, 13.906], [-0.842, -5.175, 14.853], [6.963, 9.829, 12.318], [-2.94, -2.36, 15.472], [12.075, 7.557, 11.91], [-0.529, 0.979, 15.267], [-1.627, 1.477, 11.835], [1.632, -1.94, 14.8]], "held_atoms": [0, 1, 2, 3, 4, 5, 6, 7, 8, 9, 10, 11, 12, 13, 14, 15, 16, 17, 18, 19, 20, 21, 22, 23, 24, 25, 26, 27, 28, 29, 30, 31], "kicked_atoms": [76], "direction_of_the_kick": [0, 0, 1], "moves_of_over_0.2_Å_by_the_end_of_the_trial_at_4.609_eV": {"Ge 49": [-0.07, 0.42, 1.09], "Ge 64": [0.11, 0.15, 0.13], "Ge 67": [0.04, -0.06, 0.58], "Ge 68": [0.13, 0.2, 0.31], "Br 71": [-0.01, 0.06, 0.21], "Br 74": [-0.04, 0.12, 0.24], "Br 76": [0.08, -1.11, 3.67], "Ge 79": [0.11, 0.04, 0.2], "Br 85": [-0.18, -0.03, 0.09]}}, "run_times": ["r²SCAN relaxation in VASP (88 atoms): 604 s on 32 vCPUs (AMD EPYC).", "single point in VASP (r²SCAN), 5 runs (87 to 88 atoms): 84 to 503 s each on 32 vCPUs (AMD EPYC, Intel Xeon).", "single points of a free atom or molecule in VASP, in several spin states (r²SCAN) (1 atoms): 54 s on 16 vCPUs (AMD EPYC).", "a leg of a r²SCAN trajectory in VASP, 14 runs (88 atoms): 3,762 to 4,843 s each on 32 vCPUs (AMD EPYC, Intel Xeon).", "single points in VASP (r²SCAN, r²SCAN+rVV10, PBEsol, RPBE), 2 runs (87 to 88 atoms): 365 to 472 s each on 32 vCPUs (AMD EPYC).", "single points of a free atom or molecule in VASP, in several spin states (r²SCAN, r²SCAN+rVV10, PBEsol, RPBE) (1 atoms): 83 s on 16 vCPUs (AMD EPYC).", "r²SCAN single point in VASP, with Bader's charges by critic2 (88 atoms): 217 s on 32 vCPUs (AMD EPYC).", "single points in VASP (r²SCAN, HSE06), 2 runs (87 to 88 atoms): 1,375 to 3,515 s each on 32 vCPUs (AMD EPYC, Intel Xeon).", "single points of a free atom or molecule in VASP, in several spin states (r²SCAN, HSE06) (1 atoms): 62 s on 16 vCPUs (Intel Xeon)."]}